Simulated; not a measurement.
{"formula": "SrYAgTeSe2", "space_group": "Cmcm", "property": "phonon spectrum", "method": {"name": "harmonic phonons by finite displacements in r²SCAN+rVV10", "program": "Our DFT code for the forces and phonopy 4.13 for the interpolation, with our own scripts for the force constants and sums", "known_error": "In our tests of r²SCAN, 11 of 136 crystals with a measured structure had an imaginary mode, and in 7 crystals whose lowest mode was at 20i to 73i cm⁻¹, VASP's lay within 9 cm⁻¹ of it."}, "notes": ["The force constants are from frozen waves at 6 distinct wavevectors, on a superlattice that is at least 8 Å across.", "The LO–TO splitting is from Born charges and ε∞ found by perturbation theory in our DFT code with r²SCAN.", "The optical frequencies at Γ are without the shift of the longitudinal modes.", "The zone's boundary is listed only where a wave doubles the cell.", "The dispersion's lines are in the reciprocal axes of the conventional cell, and run from Γ up to the wave that doubles the primitive cell. A point with * is interpolated, which is least sure for the lowest branches, and can make a real mode imaginary. At ζ = 0 the longitudinal modes have their shift for that direction. On a superlattice under 10 Å across, a low mode with * can be off by half or more, as one was in our test of HfVGe.", "A negative frequency is an imaginary one.", "Wavevectors q are in the reciprocal axes of the conventional cell. After ≡ comes the shortest equivalent one.", "The values leave out spin–orbit coupling.", "The remaining notes are on the crystal's structure and ground state.", "r²SCAN+rVV10 puts Cu's and Ag's filled d levels too high, so such a compound's gap is typically 0.6 to 1.1 eV too narrow, and can close.", "With spin–orbit coupling a gap in r²SCAN+rVV10 is usually too narrow, so it needn't be nearer the real one than the gap without."], "caution": "Some of these results are doubtful; see the notes after them.", "structure": {"cell": {"a": 4.195, "b": 14.216, "c": 11.158}, "sites": [["Ag", "4c", 0, 0.4761, 0.25], ["Sr", "4c", 0, 0.7788, 0.25], ["Y", "4a", 0, 0, 0], ["Te", "4c", 0, 0.1014, 0.25], ["Se", "8f", 0, 0.3667, 0.0613]], "relaxed_in": "r²SCAN+rVV10", "starting_structure": "a calculated one from the Open Quantum Materials Database"}, "values": {"has_imaginary_modes": true, "most_imaginary_frequency_cm-1": -24, "most_imaginary_at": "q = (1, 0, 0) ≡ (0, 1, 0)", "highest_frequency_cm-1": 211, "optical_frequencies_at_gamma_cm-1": [32, 42, 50, 53, 56, 57, 66, 78, 84, 88, 98, 100, 102, 109, 115, 116, 125, 127, 130, 132, 132, 141, 142, 143, 147, 150, 154, 155, 171, 174, 183, 185, 193], "highest_longitudinal_frequency_at_gamma_cm-1": 211, "frequencies_at_zone_boundary_cm-1": {"q = (1, 0, 0) ≡ (0, 1, 0)": [-24, 40, 44, 48, 49, 56, 58, 59, 59, 67, 67, 68, 86, 94, 99, 99, 103, 111, 114, 117, 127, 129, 129, 145, 146, 148, 148, 148, 149, 154, 166, 167, 174, 179, 195, 207], "q = (0, 0, 1/2)": [-3, -3, 29, 29, 47, 47, 57, 57, 66, 66, 79, 79, 94, 94, 97, 97, 113, 113, 120, 120, 130, 130, 135, 135, 141, 141, 147, 147, 156, 156, 172, 172, 184, 184, 191, 191], "q = (1, 0, 1/2) ≡ (0, 1, 1/2)": [39, 39, 48, 48, 50, 50, 52, 52, 57, 57, 81, 81, 89, 89, 90, 90, 105, 105, 116, 116, 128, 128, 135, 135, 146, 146, 148, 148, 162, 162, 166, 166, 176, 176, 200, 200], "q = (1/2, 1/2, 1/2)": [44, 44, 56, 56, 59, 59, 61, 61, 77, 77, 93, 93, 101, 101, 109, 109, 120, 120, 124, 124, 138, 138, 142, 142, 149, 149, 154, 154, 156, 156, 161, 161, 172, 172, 184, 184], "q = (1/2, 1/2, 0)": [44, 45, 54, 55, 56, 59, 59, 62, 64, 90, 92, 97, 100, 102, 105, 114, 119, 122, 125, 126, 127, 141, 143, 143, 145, 146, 149, 153, 156, 158, 159, 168, 170, 172, 182, 186]}, "dispersion_cm-1": {"(ζ, 0, 0)": {"ζ = 0": [0, 0, 0, 32, 42, 50, 53, 56, 57, 66, 78, 84, 88, 98, 100, 102, 109, 115, 116, 125, 127, 130, 132, 141, 141, 143, 147, 150, 154, 155, 171, 174, 183, 185, 193, 200], "ζ = 1/2*": [45, 49, 54, 55, 56, 56, 60, 61, 62, 90, 92, 97, 101, 101, 107, 114, 118, 119, 126, 127, 130, 141, 143, 143, 146, 146, 149, 154, 156, 158, 159, 168, 170, 172, 182, 186], "ζ = 1": [-24, 40, 44, 48, 49, 56, 58, 59, 59, 67, 67, 68, 86, 94, 99, 99, 103, 111, 114, 117, 127, 129, 129, 145, 146, 148, 148, 148, 149, 154, 166, 167, 174, 179, 195, 207]}, "(0, ζ, 0)": {"ζ = 0": [0, 0, 0, 32, 42, 50, 53, 56, 57, 66, 78, 84, 88, 98, 100, 102, 109, 116, 125, 127, 130, 132, 132, 132, 141, 142, 143, 150, 154, 155, 162, 171, 174, 183, 187, 211], "ζ = 1/2*": [-16, 27, 35, 37, 45, 52, 55, 55, 58, 66, 73, 80, 87, 97, 98, 100, 103, 115, 121, 124, 127, 130, 130, 139, 143, 144, 146, 149, 152, 154, 168, 169, 170, 184, 190, 209], "ζ = 1": [-24, 40, 44, 48, 49, 56, 58, 59, 59, 67, 67, 68, 86, 94, 99, 99, 103, 111, 114, 117, 127, 129, 129, 145, 146, 148, 148, 148, 149, 154, 166, 167, 174, 179, 195, 207]}, "(0, 0, ζ)": {"ζ = 0": [0, 0, 0, 34, 42, 50, 53, 56, 57, 66, 78, 84, 88, 100, 102, 106, 109, 115, 116, 125, 127, 132, 132, 141, 142, 143, 147, 147, 150, 155, 171, 174, 182, 185, 191, 193], "ζ = 1/4*": [-9, 15, 21, 30, 39, 53, 56, 57, 58, 68, 74, 89, 89, 94, 98, 103, 111, 115, 117, 123, 128, 132, 133, 140, 141, 141, 147, 147, 153, 156, 171, 173, 183, 185, 191, 192], "ζ = 1/3*": [-10, 17, 20, 36, 36, 52, 57, 57, 61, 71, 71, 89, 91, 92, 96, 101, 112, 114, 118, 122, 129, 131, 133, 138, 141, 141, 147, 147, 154, 156, 171, 173, 183, 185, 191, 191], "ζ = 1/2": [-3, -3, 29, 29, 47, 47, 57, 57, 66, 66, 79, 79, 94, 94, 97, 97, 113, 113, 120, 120, 130, 130, 135, 135, 141, 141, 147, 147, 156, 156, 172, 172, 184, 184, 191, 191]}}, "density_of_states": {"bin_width_cm-1": 20, "percent_of_modes": [0, 3, 17, 8, 11, 11, 13, 21, 10, 5, 0], "percent_imaginary": 0.1}, "mean_frequency_cm-1": null, "zero_point_energy_meV_per_atom": null, "vibrational_entropy_J_per_K_mol_atoms": null, "isochoric_heat_capacity_J_per_K_mol_atoms": null}, "ground_state": {"method": "r²SCAN+rVV10", "program": "our DFT code", "energy_above_hull_meV_per_atom": 77, "magnetic_order": "none"}, "notes_on_the_results": {"notes": ["There are imaginary modes at 2 of the 6 wavevectors that were calculated. The lowest calculated mode is 24i cm⁻¹ at the zone-boundary point q = (1, 0, 0) ≡ (0, 1, 0). It has 27% of its kinetic energy on Se, 26% on Sr, 20% on Te, 17% on Y and 11% on Ag, and moves the atoms mostly along c. Sr moves furthest. So the crystal would probably distort at 0 K, unless zero-point motion prevents it. Heat can make such a structure stable, which harmonic phonons can't show.", "The sums over the modes don't count as values, since they need every mode to be real. With every imaginary mode, which is 0.1% of all, taken as a real one of the same size, the sums over the zone give a mean frequency of 114 cm⁻¹, a zero-point energy of 21.1 meV per atom, and at 298 K an entropy of 42.9 and a heat capacity of 24.2 J/(K·mol of atoms)."]}, "run_times": {"this_property": ["Our DFT code, r²SCAN+rVV10 single point (12 atoms, 96 k-points): 31 s on 4 vCPUs (Intel Xeon).", "Our DFT code, r²SCAN+rVV10 single point, 56 runs: from 12 s (12 atoms, 96 k-points) to 88 s (24 atoms, 48 k-points) on 16 vCPUs, summing to 44 min.", "Our DFT code, r²SCAN DFPT permittivity and Born charges with their ground state (12 atoms, 80 k-points, 240-point k-mesh for the density and further k-points of its own for the field's response): 1.9 min on 16 vCPUs (Intel Xeon).", "phonopy, phonon spectrum and thermal properties from given force constants (12 atoms): 6 s on 4 vCPUs (Intel Xeon).", "phonopy, phonon density of states from given force constants (12 atoms): 3 s on 4 vCPUs (Intel Xeon).", "phonopy, phonon dispersion from given force constants (12 atoms): 2 s on 4 vCPUs (Intel Xeon).", "Together these used 12 vCPU-hours."]}}